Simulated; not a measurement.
{"formula": "Ba2Zn4SnSi3", "space_group": "P-4m2", "property": "plasma frequency and Fermi velocity", "method": {"name": "r²SCAN", "program": "The DFT code and BoltzTraP2 26.3.1", "known_error": "In our tests on 28 metals, its plasma frequencies missed the measured ones by 13% in the median and were mostly too high, most of all in the magnets Fe and FeSn, at 1.7 and 2.6 times the measured."}, "notes": ["BoltzTraP2 interpolated the bands from 10875 irreducible k-points. The sums over the Fermi surface are at 300 K, without spin–orbit coupling. The plasma frequency is Drude's, unscreened. All electrons are taken to have one mean free path λ, which isn't calculated. Correlations that make electrons heavier are left out."], "structure": {"cell": {"a": 4.503, "c": 10.714}, "sites": [["Ba", "2g", 0, 0.5, 0.238], ["Zn", "1a", 0, 0, 0], ["Zn", "1b", 0.5, 0.5, 0], ["Zn", "2g", 0, 0.5, 0.6426], ["Sn", "1c", 0.5, 0.5, 0.5], ["Si", "1d", 0, 0, 0.5], ["Si", "2g", 0, 0.5, 0.8758]], "relaxed_in": "r²SCAN", "starting_structure": "a calculated one from the Alexandria database"}, "values": {"plasma_frequency_eV": 4.48, "rms_fermi_velocity_1e5_m_per_s": 9.59, "resistivity_times_mean_free_path_1e-16_ohm_m2": 25.8, "lowest_plasma_frequency_eV": 1.14, "highest_plasma_frequency_eV": 5.42, "resistivity_times_mean_free_path_along_best_axis_1e-16_ohm_m2": 17.9, "resistivity_times_mean_free_path_along_worst_axis_1e-16_ohm_m2": 230}, "ground_state": {"method": "r²SCAN", "program": "dft", "energy_above_hull_meV_per_atom": 45, "magnetic_order": "none"}, "notes_on_the_results": {"notes": ["The plasma frequency is 5.42 eV in the ab plane and 1.14 along c, with a root mean square of 4.48. On their own k-mesh, these sums have 0.18 states per eV and atom at the Fermi level.", "The resistivity times λ is 17.9 × 10⁻¹⁶ Ω m² in the ab plane and 230 along c, with a harmonic mean of 25.8."]}, "run_times": {"this_property": ["r²SCAN single point with band energies (10 atoms, 196 k-points, bands at 42 k-points): 49 s on 4 vCPUs (Intel Xeon).", "r²SCAN single point with band energies, 16 runs (10 atoms, 196 k-points): from 13 s (bands at 105 k-points) to 3.6 min (bands at 2,719 k-points) on 16 vCPUs, summing to 13 min.", "BoltzTraP2, band interpolation and Boltzmann transport, 5 runs (10 atoms, 5 bands): from 5 s (42 irreducible k-points) to 15 s (1,507 irreducible k-points) on 4 vCPUs (AMD EPYC), summing to 47 s.", "BoltzTraP2, band interpolation and Boltzmann transport, 2 runs (10 atoms, 5 bands): 80 s (4,125 irreducible k-points) and 10 min (10,875 irreducible k-points) on 32 vCPUs (AMD EPYC).", "Together these used 9.8 vCPU-hours."]}}